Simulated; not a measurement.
{"formula": "Sr2Au3Ga5", "space_group": "Ibam", "property": "optical response and colour of a metal", "method": {"name": "r²SCAN", "program": "dft", "known_error": "In our tests on 21 metals, its reflectance near 633 nm missed the measured one by 4 percentage points in the median, but by 19 to 28 in copper, TiN and AuAl₂, and in an earlier test by 38 in VN."}, "notes": ["The spectrum is that of independent particles, without local fields or spin–orbit coupling. The free electrons' damping isn't calculated, but taken as 0.1 eV. The transitions between bands are smeared by 0.1 eV, and their lifetimes, which would smooth peaks and dips, are left out.", "A reflectance is a flat surface's at normal incidence, and the colour is that of its mirror reflection in daylight. They and ε are means over polarisations. The film is free-standing and has that mean ε, and the sunlight is AM1.5G. The sphere is far smaller than the wavelength, and a value for a range is a mean over photon energy.", "r²SCAN puts the filled d bands of Au too high, so any transitions from them begin too low, in a true metal by some tenths of an eV.", "The lowest plasmon is taken as the first energy at which ε₁ rises through zero with an ε₂ under 2, or under 5 if that zero is sharp. The strongest peak of energy loss can lie far higher. Over 8 eV ε₁ often grazes zero, so the plasmon can be many eV wide, and another zero could have counted. Its energy hasn't been tested against measurement."], "structure": {"cell": {"a": 10.784, "b": 12.499, "c": 6.275}, "sites": [["Sr", "8j", 0.2451, 0.3744, 0], ["Au", "4a", 0, 0, 0.25], ["Au", "8j", 0.1258, 0.6281, 0], ["Ga", "4b", 0.5, 0, 0.25], ["Ga", "8g", 0, 0.2426, 0.25], ["Ga", "8j", 0.1361, 0.1224, 0]], "relaxed_in": "r²SCAN", "starting_structure": "a calculated one from the Alexandria database"}, "values": {"unscreened_plasma_energy_of_free_electrons_eV": 4.38, "least_unscreened_plasma_energy_over_polarisations_eV": 4.15, "polarisation_of_plasmon_and_onset": "none, as they are those of the mean ε", "lowest_plasmon_eV": 12.68, "interband_onset_eV": null, "reflectance_percent": {"450 nm": 57, "550 nm": 65, "633 nm": 66, "650 nm": 66}, "permittivity_at_633_nm": {"ε1": -11, "ε2": 19}, "interband_ε2": {"0.5 eV": 96, "0.75 eV": 40, "1 eV": 31, "1.25 eV": 27, "1.5 eV": 24, "2 eV": 18, "3 eV": 7.6, "5 eV": 5.7}, "plasmonic_quality_−ε1/ε2_at_633_nm": 0.61, "colour_CIELAB": {"L*": 85, "a*": -2, "b*": 7, "C*": 8}, "sunlight_absorbed_by_an_opaque_piece_percent": 32, "daylight_through_a_10_nm_film_percent": 28, "width_of_hyperbolic_range_eV": 0.0, "absorption_of_a_small_sphere_in_water_um2_per_um3": {"400 to 700 nm": 23, "700 to 1350 nm": 4.8}, "mean_interband_ε2_from_800_to_2500_nm": 37}, "ground_state": {"method": "r²SCAN", "program": "dft", "energy_above_hull_meV_per_atom": 0, "magnetic_order": "none"}, "notes_on_the_results": {"notes": ["The free electrons' plasma energy is 4.38 eV (4.2 along a, 4.4 along b and 4.6 along c). With the transitions between bands, the lowest plasmon lies at 12.68 eV, where the mean ε₁ rises through zero and ε₂, with the free electrons' part, is 0.89.", "The mean ε₂ of the transitions between bands is already over 1 at 0.3 eV, the lowest energy that is looked at, so no onset is given. A clear window, in which it stays under 1 just above the plasmon, is looked for only where the plasmon lies under 5 eV.", "At 633 nm, depending on the polarisation, it reflects 61% along a, 69% along b and 69% along c, a contrast of 8 points.", "The absorption of a small sphere of it in water has no strong, clear peak between 0.5 and 5 eV, but rises to 91 μm² per μm³ by 5 eV. The sphere's plasmon needs ε₁ near −3.5 and a small ε₂.", "From 3.04 eV to 3.59 eV, ε₁ is negative for one polarisation and positive for another. But to count as hyperbolic it has to be larger in size than ε₂ in both, and no such range is 0.05 eV wide. Within that stretch it comes nearest at 3.40 eV, where ε is 0.80 + 9.0i along a, −1.9 + 7.6i along b and −2.9 + 7.6i along c."]}, "run_times": {"this_property": ["r²SCAN single point with independent-particle optics (20 atoms, 144 k-points, 286 bands, k·p interpolation between the k-points): 64 s on 16 vCPUs (AMD EPYC)."]}}